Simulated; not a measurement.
{"formula": "CsTlFe2Br8", "space_group": "P-1", "property": "effective masses", "method": {"name": "r²SCAN+U+rVV10 without spin–orbit coupling or phonons, as the bare bands' conductivity masses, averaged over each edge's carriers at 300 K", "program": "The DFT code and BoltzTraP2 26.3.1"}, "notes": ["A carrier's mass is the harmonic mean over directions.", "The distance to the next band is the least at one k-point, among the states within 0.1 eV of the edge.", "Spin–orbit coupling on its heavy atoms can change the masses markedly.", "The moments are held in their order, which a real crystal may have lost at 300 K. Another order, even of nearly the same energy, can halve or double a heavy mass.", "Values are capped at 50 mₑ. A heavier mass is only rough, and the interpolation's noise can make it far too light.", "These masses can depend strongly on the U, and with the same U two codes differed by a quarter in one of our tests. Real carriers in such a crystal may hop as small polarons, which are left out.", "The remaining notes are on the crystal's structure and ground state.", "In our tests on five chlorides and bromides, the gap in r²SCAN with a U was up to 1.5 eV too narrow.", "r²SCAN+U+rVV10 can choose the wrong magnetic order, or give one to a crystal that really has none."], "caution": "Some of these results are doubtful; see the notes after them.", "structure": {"cell": {"a": 6.339, "b": 6.538, "c": 11.238, "alpha": 88.21, "beta": 86.86, "gamma": 71.87}, "sites": [["Cs", "1a", 0, 0, 0], ["Tl", "1b", 0, 0, 0.5], ["Fe", "2i", 0.4772, 0.4211, 0.2623], ["Br", "2i", 0.1366, 0.6355, 0.7379], ["Br", "2i", 0.2952, 0.7951, 0.2597], ["Br", "2i", 0.3794, 0.273, 0.4416], ["Br", "2i", 0.4073, 0.2733, 0.0855]], "relaxed_in": "r²SCAN+U+rVV10 (U = 2.5 eV on Fe)", "starting_structure": "a calculated one from the Alexandria database"}, "values": {"electron_mass_mₑ": 24, "electron_masses_by_direction_mₑ": {"along a": 9.6, "at 5° from c": "over 50", "at 4° from the normal to the ac plane": "over 50"}, "electron_density_of_states_mass_mₑ": 15, "effective_density_of_conduction_states_at_300_K_per_cm3": 1.4e+21, "distance_to_the_next_conduction_band_of_its_spin_eV": 0.0, "hole_mass_mₑ": 3.7, "hole_masses_by_direction_mₑ": {"at 24° from [01−1]": 2.1, "at 25° from [1−1−1]": 3.6, "at 19° from [111]": 20}, "hole_density_of_states_mass_mₑ": 4.5, "effective_density_of_valence_states_at_300_K_per_cm3": 2.4e+20, "distance_to_the_next_valence_band_of_its_spin_eV": 0.01}, "ground_state": {"method": "r²SCAN+U+rVV10", "program": "dft", "energy_above_hull_meV_per_atom": 41, "magnetic_order": "antiferromagnetic"}, "notes_on_the_results": {"notes": ["Electrons: 9.63 mₑ along a, 63 at 5° from c and 320 at 4° from the normal to the ac plane, with a harmonic mean of 24.4. Their density-of-states mass, with all bands and valleys, is 14.6 mₑ. At the edge's own wavevector, the next band of its spin lies 0.03 eV higher. Among the states within 0.1 eV of the edge, that vertical distance falls to zero.", "The magnetic cell is twice as large as the crystal's primitive cell. That folds the bands, so the next band can be the same one, brought from another wavevector.", "The remaining notes are on the crystal's structure and ground state.", "The crystal's relaxation began in space group C2/m with 12 atoms in the primitive cell, and didn't keep that symmetry."], "on_the_method": {"known_error": "We have no test on magnets or on bands as narrow as its electrons' and holes', whose masses depend strongly on the functional and the U, and whose real carriers often hop as small polarons."}}, "run_times": {"this_property": ["r²SCAN+U+rVV10 single point with band energies, 6 runs (24 atoms, 64 k-points, spin-polarised): from 17 s (bands at 1 k-point) to 2.1 min (bands at 283 k-points) on 16 vCPUs, summing to 7.7 min.", "BoltzTraP2, band interpolation and Boltzmann transport (24 atoms, 40 bands, 555 irreducible k-points): 15 s on 4 vCPUs (AMD EPYC).", "Together these used 2.1 vCPU-hours."]}}